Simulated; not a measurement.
{"formula": "LiAcBiH", "space_group": "P3m1", "property": "orbital make-up of the electronic states", "method": {"name": "r²SCAN, with Löwdin's projections of the states", "program": "our DFT code", "known_error": "In our tests on 61 crystals, our DFT code and VASP agreed within 0.05 eV on a centre and 1 point on a share nine times in ten, but another choice of orbitals often changes a share by 10 to 60% of itself, and typically moves a centre by 0.1 eV, or by 0.3 for an early metal's d and 0.7 for a metal's p."}, "notes": ["Our DFT code projects the states on free atoms' orbitals, made orthogonal by Löwdin's method, and our own script averages over energy, so counts and shares are approximate.", "A shell's centre is the mean energy of the middle 80% of its filled states, over all its element's atoms, and its marks are the means around their 10% and 90% points. Its count includes its share of the bonds, so a formally empty shell has one too.", "Energies are from the valence-band top, and states are counted down to −12 eV, or −17 for Ac 6d, Bi 6s and Bi 6p. A shell may have gaps between its marks, so its centre is a mean and needn't be a level. Weight in a distant band can pull a mark far out, and the centre too.", "The shares of the highest filled and the lowest empty state are means over any states that are degenerate with them. Those within 0.3 eV can differ, since a flatter band nearby can outweigh that state.", "The rest of the states lies in shells that aren't named, such as most elements' outer s, or in no orbital, as between the atoms. Most metals' empty p shells aren't projected on, so their neighbours' counts and shares take in part of that weight.", "The d shell of Ac is wide enough to take in part of the neighbours' states, so its weight in the filled states can be too high.", "The f shell of Ac is empty in the free atom, so its count is mixed in from other states, and its weight in the filled states depends much on the projection.", "r²SCAN puts the empty f levels of Ac too low, so their share of the lowest empty states can be too high.", "These states are calculated without spin–orbit coupling, which would split Bi 6p.", "The remaining notes are on the crystal's structure and ground state.", "Without spin–orbit coupling, the gap in r²SCAN of a compound of Pb, Bi or Po can be far wider than the real one, as it is in PbTe and Bi₂Te₃.", "With spin–orbit coupling a gap in r²SCAN is usually too narrow, so it needn't be nearer the real one than the gap without."], "values": {"filled_shells": {"Ac 6d": {"electrons_per_atom": 2.1, "centre_eV": null, "lower_mark_eV": null, "upper_mark_eV": -0.6}, "Ac 5f": {"electrons_per_atom": 0.4, "centre_eV": -1.86, "lower_mark_eV": -8.0, "upper_mark_eV": -0.4}, "Bi 6s": {"electrons_per_atom": 1.5, "centre_eV": -9.79, "lower_mark_eV": -10.0, "upper_mark_eV": -9.6}, "Bi 6p": {"electrons_per_atom": 4.0, "centre_eV": -1.17, "lower_mark_eV": -2.8, "upper_mark_eV": -0.5}, "H 1s": {"electrons_per_atom": 1.2, "centre_eV": -3.19, "lower_mark_eV": -3.9, "upper_mark_eV": -1.2}}, "shares_within_0.3_eV_of_the_valence_band_top_percent": {"Bi 6p": 65, "Ac 6d": 15, "Ac 5f": 11, "H 1s": 5, "the rest": 3}, "shares_within_0.3_eV_of_the_conduction_band_bottom_percent": {"Ac 6d": 64, "Ac 5f": 11, "Bi 6s": 8, "Bi 6p": 3, "H 1s": 2, "the rest": 11}, "shares_of_the_highest_filled_state_percent": {"Bi 6p": 78, "Ac 5f": 14, "Ac 6d": 2, "the rest": 6}, "shares_of_the_lowest_empty_state_percent": {"Ac 6d": 67, "Ac 5f": 11, "Bi 6s": 9, "H 1s": 2, "Bi 6p": 1, "the rest": 11}}, "structure": {"cell": {"a": 4.652, "c": 4.719}, "sites": [["Li", "1a", 0, 0, 0], ["Ac", "1b", "1/3", "2/3", 0.4505], ["Bi", "1c", "2/3", "1/3", 0.9377], ["H", "1a", 0, 0, 0.4142]], "relaxed_in": "r²SCAN", "starting_structure": "a calculated one from the Alexandria database"}, "ground_state": {"method": "r²SCAN", "program": "our DFT code", "energy_above_hull_meV_per_atom": 0, "magnetic_order": "none"}, "notes_on_the_results": {"notes": ["Part of Ac 6d lies far down, among the s bands, which pull its lower mark down to −7.1 eV, and can pull its centre too, which comes out at −1.93 eV, so neither is given as a value."]}, "run_times": {"this_property": ["Our DFT code, r²SCAN single point with density of states (4 atoms, 6×6×6 k-mesh, 2,352-point k-mesh for the density of states): 24 s on 4 vCPUs (AMD EPYC)."]}}